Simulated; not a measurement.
{"fragment": "cyclo[C(CH3)(O)CHCHCHCH]", "formula": "C6H7O", "face": "Rh(100)", "about": "Part of a network of reactions for the thermal atomic layer deposition of Rh on itself. The slab was cut from the crystal at rev-vdW-DF2's lattice (a = 3.811 Å), and is 7.6 Å thick, with its lowest 60% of atoms held. In rev-vdW-DF2 its surface energy is 14% above that of the lowest face that was tried, (111). In rev-vdW-DF2's tests of this slab with Cl, CO and an adatom, a finer k-mesh than the energies' moved an energy of adsorption by up to 0.01 eV (0.6%), a wider cell (where the site was the same) by 0.007 eV (0.4%), and more held layers by 0.02 eV (1.1%), where the percentages are of those energies' mean size.", "method": "Plane-wave PAW DFT. rev-vdW-DF2 made the structures and vibrations, from starts that learned potentials proposed, and r²SCAN+rVV10, optB88-vdW and RPBE are single points on those structures. optB88-vdW is close kin to rev-vdW-DF2, so their agreement shows little, and RPBE has no dispersion, so it binds large fragments too weakly. A star marks what is adsorbed. Each fragment is alone in its cell on a clean face, where a film that grows is crowded and rough. Energies are electronic, with no zero-point energy unless they say so. The slab is Rh80, with its lowest 48 atoms held, in a cell of 1.16 nm² by 25 Å, with a dipole correction. Its k-mesh is 2×2 shifted for structures and 3×3 for energies, which are extrapolated from a Gaussian smearing of 0.2 eV. Each energy had a search for lower electronic states. rev-vdW-DF2's also tested for a magnet, and the other methods have spin only where it found one. Free molecules and solids were relaxed in rev-vdW-DF2 too, in cells and meshes of their own, and each method has one cutoff for them and the slab. Atoms count as bonded within 1.22 times the sum of their covalent radii plus 0.1 Å, and hollows of different stacking aren't told apart. Wavenumbers are with the slab held still, so by the reduced mass the stretch of a bond to one of its atoms is too low, by up to about half where that atom is much the lighter.", "search": "The learned potential PET-MAD relaxed 112 starts, which were made by docking it at random sites. It then tried 96 changes to the lowest. Another learned potential relaxed 144 more starts. DFT relaxed 3 of the proposed structures.", "known_errors": ["Against 9 binding energies of H, O and small molecules on Ru, Rh and Ir, derived from measurements, the mean absolute error was 0.33 eV (29% of the mean size) in rev-vdW-DF2, 0.49 (43%) in r²SCAN+rVV10, 0.33 (29%) in optB88-vdW and 0.29 (25%) in RPBE. In rev-vdW-DF2, all of them were too strong. RPBE's error is mostly that of NH₃ and two alkanes, which it binds too weakly or not at all. In rev-vdW-DF2, 7 differences between them of over 0.2 eV (0.61 on average) were 25% off, and 100% had the right sign. So rev-vdW-DF2 missed our pass mark (0.2 eV and 25%, with differences under 50% off and 85% right in sign). Trends between faces are barely tested. No measured case had a halogen, a precursor or a large ligand, or was on Mo or a compound.", "A random 75 early fragments were searched again, about three times as hard and from another seed. In rev-vdW-DF2 that found a state over 0.1 eV lower (3% of a mean formation energy) in 6 of them, by at most 0.8 eV. The larger ones among them had had about 50 to 65 starts on PET-MAD, where later ones have 112."], "first_starts_that_became_something_else_on_PET-MAD": {"CH3C(O)CHCHCHCH*": 13, "cyclo[C(CH3)(O)CCHCHCH]* + H*": 7, "[CH3][C]12[CH][CH][CH][CH]1[O]2*": 5, "cyclo[C(CH3)(O)CHCCHCH]* + H*": 5}, "formation_energy_eV": {"reaction": "6 CH4(g) + H2O(g) → cyclo[C(CH3)(O)CHCHCHCH]* + 9.5 H2(g)", "rev-vdW-DF2": 4.55, "r²SCAN+rVV10": 5.0, "optB88-vdW": 4.56, "RPBE": 7.18, "range": "2.63 eV, 49% of their mean size (0.45 eV without RPBE)", "signs": "agree"}, "in_rev-vdW-DF2": {"bonded": "O to 2 Rh; C to 1 Rh (×4)", "bonds_to_the_slab_Å": {"O6–Rh(s)": [2.08, 2.08], "C7–Rh(s)": [2.12], "C9–Rh(s)": [2.2], "C11–Rh(s)": [2.2], "C13–Rh(s)": [2.12]}, "own_bonds_Å": {"C1–C5": 1.53, "C5–O6": 1.45, "C5–C7": 1.53, "C7–C9": 1.43, "C9–C11": 1.48, "C5–C13": 1.53, "C11–C13": 1.43}, "bader_charge_e": -0.56, "bader_charges_e": {"C1": 0.03, "C5": 0.48, "O6": -0.92, "C7": -0.1, "C9": -0.1, "C11": -0.1, "C13": -0.1}, "work_function_eV": {"clean": 5.37, "with_it": 4.55}, "d_band_centre_of_the_bonded_atoms_when_clean_eV": -1.69, "largest_move_of_a_slab_atom_Å": 0.14, "wavenumbers_cm-1": "90 130 150 202 240 276 300 331 435 447 489 574 591 624 710 771 787 791 858 884 895 934 954 1004 1017 1038 1105 1166 1213 1297 1312 1344 1345 1426 1434 2941 3016 3019 3022 3035 3061 3063", "poses_and_their_eV_above_it_on_the_structures_mesh": [["O to 2 Rh; C to 1 Rh (×4)", 0.0], ["O to 1 Rh; C to 1 Rh (×4)", 0.39], ["O to 2 Rh; C to 1 Rh (×4)", 0.44]], "structure_Å": "C1 0.00 0.00 3.89; H2 0.00 -0.85 4.59; H3 0.89 0.62 4.06; H4 -0.90 0.61 4.07; C5 0.00 -0.50 2.44; O6 0.00 0.68 1.60; C7 -1.20 -1.42 2.18; H8 -2.16 -1.16 2.61; C9 -0.74 -2.78 2.07; H10 -1.32 -3.65 2.40; C11 0.74 -2.78 2.07; H12 1.31 -3.65 2.40; C13 1.20 -1.42 2.18; H14 2.16 -1.16 2.61; Rh(s) -1.40 0.75 0.07; Rh(s) 1.40 0.75 0.07; Rh(s) -1.38 -1.95 0.14; Rh(s) 1.38 -1.95 0.14"}, "run_times": ["a search for a fragment's poses with the learned potential PET-MAD (94 atoms): 723 s on 16 vCPUs (AMD EPYC).", "relaxations with a learned potential, and not DFT (94 atoms): 22 s on one shared H100.", "rev-vdW-DF2 relaxation of a slab, 4 runs (80 to 94 atoms): 67 to 374 s each on 16 vCPUs (AMD EPYC, Intel Xeon).", "rev-vdW-DF2 single point on a slab, with a search for lower electronic states, 3 runs (80 to 94 atoms): 36 to 509 s each on 16 vCPUs (AMD EPYC).", "r²SCAN+rVV10 single point on a slab, with a search for lower electronic states, 2 runs (80 to 94 atoms): 157 to 701 s each on 16 vCPUs (AMD EPYC, Intel Xeon).", "optB88-vdW single point on a slab, with a search for lower electronic states, 2 runs (80 to 94 atoms): 129 to 143 s each on 16 vCPUs (Intel Xeon).", "RPBE single point on a slab, with a search for lower electronic states, 2 runs (80 to 94 atoms): 109 to 153 s each on 16 vCPUs (Intel Xeon).", "rev-vdW-DF2 force constants of an adsorbate by finite differences in the DFT code, 3 runs (94 atoms): 556 to 723 s each on 16 vCPUs (AMD EPYC)."]}